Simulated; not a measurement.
{"formula": "Sc6Cu5Zn", "space_group": "Cmmm", "property": "plasma frequency and Fermi velocity", "method": {"name": "r²SCAN", "program": "The DFT code and BoltzTraP2 26.3.1", "known_error": "In our tests on 28 metals, its plasma frequencies missed the measured ones by 13% in the median and were mostly too high, most of all in the magnets Fe and FeSn, at 1.7 and 2.6 times the measured."}, "notes": ["BoltzTraP2 interpolated the bands from 3210 irreducible k-points. The sums over the Fermi surface are at 300 K, without spin–orbit coupling. The plasma frequency is Drude's, unscreened. All electrons are taken to have one mean free path λ, which isn't calculated. Correlations that make electrons heavier are left out."], "values": {"plasma_frequency_eV": 4.51, "rms_fermi_velocity_1e5_m_per_s": 4.65, "resistivity_times_mean_free_path_1e-16_ohm_m2": 11.8, "lowest_plasma_frequency_eV": 4.33, "highest_plasma_frequency_eV": 4.66, "resistivity_times_mean_free_path_along_best_axis_1e-16_ohm_m2": 11.3, "resistivity_times_mean_free_path_along_worst_axis_1e-16_ohm_m2": 12.6}, "structure": {"cell": {"a": 4.601, "b": 13.808, "c": 6.499}, "sites": [["Sc", "4k", 0, 0, 0.2447], ["Sc", "8n", 0, 0.3311, 0.2482], ["Cu", "2b", 0.5, 0, 0], ["Cu", "4i", 0, 0.1664, 0], ["Cu", "4j", 0, 0.162, 0.5], ["Zn", "2c", 0.5, 0, 0.5]], "relaxed_in": "r²SCAN", "starting_structure": "a calculated one from the Alexandria database"}, "ground_state": {"method": "r²SCAN", "program": "dft", "energy_above_hull_meV_per_atom": 3, "magnetic_order": "none"}, "notes_on_the_results": {"notes": ["The plasma frequency is 4.66 eV along c, 4.54 along b and 4.33 along a, with a root mean square of 4.51. On their own k-mesh, these sums have 0.62 states per eV and atom at the Fermi level.", "The resistivity times λ is 11.3 × 10⁻¹⁶ Ω m² along c, 11.6 along b and 12.6 along a, with a harmonic mean of 11.8."]}, "run_times": {"this_property": ["r²SCAN single point with band energies, 13 runs (12 atoms, 216 k-points): from 9 s (bands at 72 k-points) to 33 s (bands at 803 k-points) on 16 vCPUs, summing to 5.3 min.", "BoltzTraP2, band interpolation and Boltzmann transport, 4 runs (12 atoms): from 5 s (11 bands, 72 irreducible k-points) to 13 s (11 bands, 1,134 irreducible k-points) on 4 vCPUs (AMD EPYC), summing to 30 s.", "BoltzTraP2, band interpolation and Boltzmann transport (12 atoms, 11 bands, 3,210 irreducible k-points): 44 s on 32 vCPUs (AMD EPYC).", "Together these used 1.8 vCPU-hours."]}}